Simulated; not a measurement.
{"formula": "Na2U2O7", "space_group": "C2/m", "property": "elastic stiffness", "method": {"name": "r²SCAN, from the stresses under strains of about 1% with the atoms relaxed, at 0 K", "program": "dft", "known_error": "In our tests of r²SCAN on semiconductors and insulators without moments, the bulk modulus was typically 6% from the measured one (167 crystals), and the shear modulus 4%, mostly too high (57)."}, "notes": ["The constants are the independent ones, in Voigt's notation, with x along a and y in the plane of a and b.", "The first three moduli are a polycrystal's, as Hill's means of Reuss's and Voigt's bounds, and they give the sound speeds and the Debye temperature. The hydrostatic bulk modulus is a single crystal's, in the limit of zero pressure. The minimum conductivity is Cahill's estimate of what vibrations alone would carry in the same solid fully disordered, at high temperature, and isn't the crystal's.", "An elastically stable crystal can still have unstable vibrations.", "The values leave out spin–orbit coupling.", "The remaining notes are on the crystal's structure and ground state.", "Where empty 5f levels set the gap, that in r²SCAN can be far narrower than a hybrid functional's, and we haven't tested it against measurement.", "With spin–orbit coupling a gap in r²SCAN is usually too narrow, so it needn't be nearer the real one than the gap without."], "caution": "Some of these results are doubtful; see the notes after them.", "values": {"bulk_modulus_GPa": 71.2, "shear_modulus_GPa": 38.5, "young_modulus_GPa": 97.9, "poisson_ratio": 0.27, "elastically_stable": true, "elastic_constants_GPa": {"C11": 81.7, "C12": 39.5, "C13": 44.2, "C22": 160, "C23": 77.7, "C33": 184, "C44": 46.1, "C55": 42.7, "C66": 29.9, "C15": -13.8, "C25": -23.1, "C35": -39.6, "C46": -9.4}, "density_g_per_cm3": 6.57, "hydrostatic_bulk_modulus_GPa": 59.4, "bulk_modulus_bounds_GPa": [59.4, 83.1], "shear_modulus_bounds_GPa": [35.7, 41.3], "universal_anisotropy_index": 1.2, "bulk_over_shear_modulus": 1.85, "young_moduli_along_x_y_z_GPa": [67.4, 120, 121], "linear_compressibilities_along_x_y_z_per_TPa": [10.2, 3.29, 3.35], "longitudinal_sound_speed_km_per_s": 4.32, "transverse_sound_speed_km_per_s": 2.42, "mean_sound_speed_km_per_s": 2.7, "debye_temperature_K": 328, "minimum_lattice_thermal_conductivity_W_per_m_K": 0.85}, "measured": ["Measured on Na2U2O7 (clarkeite, R-3m): density 6.39 g/cm³."], "structure": {"cell": {"a": 12.806, "b": 7.805, "c": 6.902, "beta": 111.62}, "sites": [["Na", "2a", 0, 0, 0], ["Na", "2b", 0, 0.5, 0], ["Na", "4h", 0, 0.2455, 0.5], ["U", "4e", 0.25, 0.25, 0], ["U", "4i", 0.2593, 0, 0.5426], ["O", "4i", 0.1053, 0, 0.4488], ["O", "4i", 0.289, 0, 0.8986], ["O", "4i", 0.4148, 0, 0.6321], ["O", "8j", 0.0953, 0.2099, 0.89], ["O", "8j", 0.2431, 0.2958, 0.6811]], "relaxed_in": "r²SCAN", "starting_structure": "a calculated one from the Materials Project"}, "ground_state": {"method": "r²SCAN", "program": "dft", "energy_above_hull_meV_per_atom": 0, "magnetic_order": "none"}, "notes_on_the_results": {"notes": ["The crystal is so anisotropic that its polycrystal's bulk modulus, and what follows from that, is only a rough guide."]}, "run_times": {"this_property": ["r²SCAN relaxation in a fixed cell for the elastic constants, 9 runs (22 atoms, 64 k-points): from 15 s (4 steps) to 34 s (6 steps) on 16 vCPUs (AMD EPYC), summing to 3.8 min."]}}